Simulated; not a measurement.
{"formula": "Hf3TiC2Sb2", "space_group": "P3m1", "property": "orbital make-up of the electronic states", "method": {"name": "r²SCAN, with Löwdin's projections of the states", "program": "our DFT code", "known_error": "In our tests on 61 crystals, our DFT code and VASP agreed within 0.05 eV on a centre and 1 point on a share nine times in ten, but another choice of orbitals often changes a share by 10 to 60% of itself, and typically moves a centre by 0.1 eV, or by 0.3 for an early metal's d and 0.7 for a metal's p."}, "notes": ["Our DFT code projects the states on free atoms' orbitals, made orthogonal by Löwdin's method, and our own script averages over energy, so counts and shares are approximate.", "A shell's centre is the mean energy of the middle 80% of its filled states, over all its element's atoms, and its marks are the means around their 10% and 90% points. Its count includes its share of the bonds, so a formally empty shell has one too.", "Energies are from the Fermi level, and states are counted down to −17 eV. A shell may have gaps between its marks, so its centre is a mean and needn't be a level. Weight in a distant band can pull a mark far out, and the centre too.", "Densities of states are of both spins, and are converged to about 5%, except beside narrow peaks and in dips. Those at the Fermi level are averaged over about 0.1 eV, so beside a steep edge they take in its tail.", "The rest of the states lies in shells that aren't named, such as most elements' outer s, or in no orbital, as between the atoms. Most metals' empty p shells aren't projected on, so their neighbours' counts and shares take in part of that weight.", "These states are calculated without spin–orbit coupling, which would split Hf 5d and Sb 5p."], "structure": {"cell": {"a": 3.379, "c": 13.543}, "sites": [["Hf", "1a", 0, 0, 0], ["Hf", "1a", 0, 0, 0.3339], ["Hf", "1b", "1/3", "2/3", 0.5118], ["Ti", "1b", "1/3", "2/3", 0.8334], ["C", "1c", "2/3", "1/3", 0.4228], ["C", "1c", "2/3", "1/3", 0.9124], ["Sb", "1a", 0, 0, 0.6789], ["Sb", "1b", "1/3", "2/3", 0.1672]], "relaxed_in": "r²SCAN", "starting_structure": "a calculated one from the Open Quantum Materials Database"}, "values": {"filled_shells": {"Hf 5d": {"electrons_per_atom": 3.0, "centre_eV": null, "lower_mark_eV": null, "upper_mark_eV": -0.6}, "Ti 3d": {"electrons_per_atom": 2.9, "centre_eV": -2.37, "lower_mark_eV": -6.5, "upper_mark_eV": -0.3}, "C 2p": {"electrons_per_atom": 3.4, "centre_eV": -3.71, "lower_mark_eV": -5.4, "upper_mark_eV": -2.7}, "Sb 5s": {"electrons_per_atom": 1.6, "centre_eV": -10.02, "lower_mark_eV": -12.0, "upper_mark_eV": -5.8}, "Sb 5p": {"electrons_per_atom": 3.5, "centre_eV": -3.63, "lower_mark_eV": -6.8, "upper_mark_eV": -0.9}}, "states_at_the_fermi_level_per_eV_per_atom": 0.49, "mean_states_per_eV_per_atom_in_ranges_from_the_fermi_level": {"−1.5 to 0 eV": 0.37, "−0.3 to 0 eV": 0.55, "0 to 0.3 eV": 0.46, "0 to 1.5 eV": 0.46}, "shares_at_the_fermi_level_percent": {"Hf 5d": 38, "Sb 5p": 27, "Ti 3d": 26, "C 2p": 5, "Sb 5s": 1, "the rest": 3}, "states_at_the_fermi_level_per_eV_per_atom_of_its_element": {"Hf 5d": 0.49, "Ti 3d": 1.0, "C 2p": 0.09, "Sb 5s": 0.025, "Sb 5p": 0.54}}, "ground_state": {"method": "r²SCAN", "program": "our DFT code", "energy_above_hull_meV_per_atom": 36, "magnetic_order": "none"}, "notes_on_the_results": {"notes": ["Part of Hf 5d lies far down, among the s bands, which pull its lower mark down to −9.2 eV, and can pull its centre too, which comes out at −3.42 eV, so neither is given as a value.", "Within 1.5 eV of the Fermi level the density of states, per eV and atom and averaged over about 0.1 eV, is highest (0.60) at +1.15 eV. Within 1.5 eV of the Fermi level it is lowest (0.22) at −1.20 eV."]}, "run_times": {"this_property": ["Our DFT code, r²SCAN single point with density of states (8 atoms, 432 k-points, 2,420-point k-mesh for the density of states): 30 s on 16 vCPUs (AMD EPYC)."]}}